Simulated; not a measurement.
{"formula": "SrCu5Ga2", "space_group": "Immm", "property": "orbital make-up of the electronic states", "method": {"name": "r²SCAN, with Löwdin's projections of the states", "program": "our DFT code", "known_error": "In our tests on 61 crystals, our DFT code and VASP agreed within 0.05 eV on a centre and 1 point on a share nine times in ten, but another choice of orbitals often changes a share by 10 to 60% of itself, and typically moves a centre by 0.1 eV, or by 0.3 for an early metal's d and 0.7 for a metal's p."}, "notes": ["Our DFT code projects the states on free atoms' orbitals, made orthogonal by Löwdin's method, and our own script averages over energy, so counts and shares are approximate.", "A shell's centre is the mean energy of the middle 80% of its filled states, over all its element's atoms, and its marks are the means around their 10% and 90% points. Its count includes its share of the bonds, so a formally empty shell has one too.", "Energies are from the Fermi level, and states are counted down to −12 eV, or −17 for Ga 4s and Ga 4p. A shell may have gaps between its marks, so its centre is a mean and needn't be a level. Weight in a distant band can pull a mark far out, and the centre too.", "Densities of states are of both spins, and are converged to about 5%, except beside narrow peaks and in dips. Those at the Fermi level are averaged over about 0.1 eV, so beside a steep edge they take in its tail.", "The rest of the states lies in shells that aren't named, such as most elements' outer s, or in no orbital, as between the atoms. Most metals' empty p shells aren't projected on, so their neighbours' counts and shares take in part of that weight.", "The empty d shell of Sr is projected on for the shares, and not for the counts.", "The d shell of Sr is wide enough to take in part of the neighbours' states, so its weight at the Fermi level can be too high."], "values": {"filled_shells": {"Cu 3d": {"electrons_per_atom": 9.8, "centre_eV": -3.03, "lower_mark_eV": -4.1, "upper_mark_eV": -2.2}, "Ga 4s": {"electrons_per_atom": 1.5, "centre_eV": -6.4, "lower_mark_eV": -8.7, "upper_mark_eV": -1.6}, "Ga 4p": {"electrons_per_atom": 2.8, "centre_eV": -2.67, "lower_mark_eV": -5.7, "upper_mark_eV": -0.3}}, "states_at_the_fermi_level_per_eV_per_atom": 0.39, "mean_states_per_eV_per_atom_in_ranges_from_the_fermi_level": {"−1.5 to 0 eV": 0.45, "−0.3 to 0 eV": 0.43, "0 to 0.3 eV": 0.37, "0 to 1.5 eV": 0.35}, "shares_at_the_fermi_level_percent": {"Ga 4p": 40, "Sr 4d": 18, "Cu 3d": 17, "Ga 4s": 4, "the rest": 21}, "states_at_the_fermi_level_per_eV_per_atom_of_its_element": {"Sr 4d": 0.56, "Cu 3d": 0.11, "Ga 4s": 0.061, "Ga 4p": 0.63}}, "structure": {"cell": {"a": 3.934, "b": 6.747, "c": 9.783}, "sites": [["Sr", "2a", 0, 0, 0], ["Cu", "2d", 0.5, 0, 0.5], ["Cu", "8l", 0, 0.1784, 0.3663], ["Ga", "4j", 0.5, 0, 0.2537]], "relaxed_in": "r²SCAN", "starting_structure": "a calculated one from the Alexandria database"}, "ground_state": {"method": "r²SCAN", "program": "our DFT code", "energy_above_hull_meV_per_atom": 128, "magnetic_order": "none"}, "notes_on_the_results": {"notes": ["Within 1.5 eV of the Fermi level the density of states, per eV and atom and averaged over about 0.1 eV, is highest (0.57) at −1.05 eV. Within 1.5 eV of the Fermi level it is lowest (0.25) at the upper end of that range."]}, "run_times": {"this_property": ["Our DFT code, r²SCAN single point with density of states, 2 runs (8 atoms, 11×11×11 k-mesh, 19×19×19 k-mesh for the density of states): 84 to 87 s each on 16 vCPUs (Intel Xeon).", "Of these, the runs added for the analysis of the shells (methods run: r²SCAN) used 22 vCPU-minutes.", "Of these, the runs added for the analysis of the Fermi level (methods run: r²SCAN) used 23 vCPU-minutes.", "A calculation may also rest on runs that weren't added for it."]}}